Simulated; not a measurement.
{"formula": "La5IrGa2", "space_group": "Pbam", "property": "plasma frequency and Fermi velocity", "method": {"name": "r²SCAN", "program": "The DFT code and BoltzTraP2 26.3.1", "known_error": "In our tests on 28 metals, its plasma frequencies missed the measured ones by 13% in the median and were mostly too high, most of all in the magnets Fe and FeSn, at 1.7 and 2.6 times the measured."}, "notes": ["BoltzTraP2 interpolated the bands from 548 irreducible k-points. The sums over the Fermi surface are at 300 K, without spin–orbit coupling. The plasma frequency is Drude's, unscreened. All electrons are taken to have one mean free path λ, which isn't calculated. Correlations that make electrons heavier are left out."], "structure": {"cell": {"a": 8.088, "b": 12.32, "c": 4.78}, "sites": [["La", "2a", 0, 0, 0], ["La", "4g", 0.145, 0.2959, 0], ["La", "4h", 0.1868, 0.5751, 0.5], ["Ir", "2c", 0, 0.5, 0], ["Ga", "4h", 0.071, 0.8326, 0.5]], "relaxed_in": "r²SCAN", "starting_structure": "a calculated one from the Alexandria database"}, "values": {"plasma_frequency_eV": 1.93, "rms_fermi_velocity_1e5_m_per_s": 2.24, "resistivity_times_mean_free_path_1e-16_ohm_m2": 31.6, "lowest_plasma_frequency_eV": 1.86, "highest_plasma_frequency_eV": 1.99, "resistivity_times_mean_free_path_along_best_axis_1e-16_ohm_m2": 30.1, "resistivity_times_mean_free_path_along_worst_axis_1e-16_ohm_m2": 34.2}, "ground_state": {"method": "r²SCAN", "program": "dft", "energy_above_hull_meV_per_atom": 0, "magnetic_order": "none"}, "notes_on_the_results": {"notes": ["The plasma frequency is 1.99 eV along b, 1.93 along c and 1.86 along a, with a root mean square of 1.93. On their own k-mesh, these sums have 0.85 states per eV and atom at the Fermi level.", "The resistivity times λ is 30.1 × 10⁻¹⁶ Ω m² along c, 30.7 along b and 34.2 along a, with a harmonic mean of 31.6."]}, "run_times": {"this_property": ["r²SCAN single point with band energies, 7 runs (16 atoms, 96 k-points): from 19 s (bands at 40 k-points) to 83 s (bands at 548 k-points) on 16 vCPUs (AMD EPYC), summing to 6.1 min.", "BoltzTraP2, band interpolation and Boltzmann transport, 4 runs (16 atoms, 12 bands): from 3 s (40 irreducible k-points) to 5 s (548 irreducible k-points) on 4 vCPUs (AMD EPYC), summing to 15 s.", "Together these used 99 vCPU-minutes."]}}